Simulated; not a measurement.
{"formula": "Y2ScZn", "space_group": "Imm2", "property": "electric field gradients and quadrupole couplings", "method": {"name": "r²SCAN", "program": "dft", "known_error": "In our tests on 74 crystals, 83 quadrupole couplings of various elements lay typically 10% from the measured ones, and within 25% four times in five, though small ones can be far off."}, "notes": ["The gradients are for atoms at rest. Vzz is the tensor's principal value of largest size. A coupling is the size of eQVzz/h, for the isotope's tabulated quadrupole moment Q (Stone, IAEA, INDC(NDS)-0833, 2021). A site's number counts its element's sites in the structure's order."], "caution": "Some of these results are doubtful; see the notes after them.", "structure": {"cell": {"a": 3.604, "b": 5.133, "c": 11.134}, "sites": [["Y", "2a", 0, 0, 0], ["Y", "2b", 0, 0.5, 0.2137], ["Sc", "2a", 0, 0, 0.4209], ["Zn", "2b", 0, 0.5, 0.7269]], "relaxed_in": "r²SCAN", "starting_structure": "a calculated one from the Alexandria database"}, "values": {"sites": {"Y1": {"Vzz_1e21_V_per_m2": 8.55, "asymmetry": 0.15}, "Y2": {"Vzz_1e21_V_per_m2": -3.8, "asymmetry": 0.89}, "Sc": {"Vzz_1e21_V_per_m2": 3.84, "asymmetry": 0.04, "Vzz_axis": "along b", "isotope": "45Sc", "quadrupole_coupling_size_MHz": 20.4, "highest_NQR_line_MHz": 4.38}, "Zn": {"Vzz_1e21_V_per_m2": -0.69, "asymmetry": 0.25, "isotope": "67Zn", "quadrupole_coupling_size_MHz": 2.03, "highest_NQR_line_MHz": 0.6}}}, "ground_state": {"method": "r²SCAN", "program": "dft", "energy_above_hull_meV_per_atom": 46, "magnetic_order": "none"}, "notes_on_the_results": {"notes": ["At Y1, Y2 and Zn, a coarser mesh of k-points may change the gradient by up to a quarter, or by 0.04 × 10²¹ V/m² where it is small.", "Where the asymmetry is near 1, Vzz's sign and axis say little."]}, "run_times": {"this_property": ["r²SCAN single point with electric field gradients, 2 runs (4 atoms): 16 s (3,840 k-points) and 45 s (10,368 k-points) on 16 vCPUs (AMD EPYC)."]}}